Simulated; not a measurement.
{"formula": "SrPd2GaAl", "space_group": "P4/nmm", "property": "surface energy and work function", "of": {"face": "(1 0 1)", "terminations": ["2 Sr, with PdGa at 1.02 Å beneath it as cut", "PdGa, with PdAl at 0.50 Å beneath it as cut"]}, "method": {"name": "r²SCAN on a slab", "program": "dft", "known_error": "In our r²SCAN tests, work functions were 0.2 eV too low on average and up to 0.7 (37 faces of 16 crystals), and five elements' mean surface energies within 21% of measurement; compounds' are untested."}, "notes": ["The surface stress is rough: in our test on one face of a metal, it went from 0.8 to 1.9 N/m with the mesh and the thickness.", "The cut breaks 16.4 Sr–Pd (3.33 to 3.42 Å), 10.2 Sr–Al (3.44 to 3.60 Å), 8.2 Sr–Ga (3.35 Å), 4.1 Pd–Al (2.53 Å) and 4.1 Pd–Ga (2.58 Å) bonds per nm², for the two new faces together.", "The slab's two sides differ, so its energy and stress are their means, and any pair of numbers is in the order of the terminations.", "The slab is bare and stoichiometric. A learned potential (PET-OMat) chose its cut and starting positions, from which r²SCAN relaxed it, with its middle held. A reconstruction may have been missed, and no other thickness was tried."], "structure": {"origin_choice": 2, "cell": {"a": 4.505, "c": 9.855}, "sites": [["Sr", "2c", 0.25, 0.25, 0.2483], ["Pd", "2a", 0.75, 0.25, 0], ["Pd", "2c", 0.25, 0.25, 0.6267], ["Ga", "2b", 0.75, 0.25, 0.5], ["Al", "2c", 0.25, 0.25, 0.8835]], "relaxed_in": "r²SCAN", "starting_structure": "a calculated one from the Open Quantum Materials Database", "slab": {"atoms": 30, "thickness_A": 12.3, "surface_cell": {"a": 4.51, "b": 10.84, "gamma": 90.0}}}, "values": {"mean_surface_energy_J_per_m2": 1.1, "work_function_eV": [2.21, 4.37], "mean_tensile_surface_stress_averaged_over_directions_N_per_m": 0.6, "outer_atoms_move_out_from_slab_middle_A": [{"Sr": -0.14}, {"Ga": -0.11, "Pd": -0.41}]}, "ground_state": {"method": "r²SCAN", "program": "dft", "energy_above_hull_meV_per_atom": 43, "magnetic_order": "none"}, "notes_on_the_results": {"notes": ["Another cut of this face gives 1.08 J/m²."]}, "run_times": {"this_property": ["The learned potential PET-OMat, first guess at the structure, which DFT may not use (10 atoms): 6 s on 4 vCPUs (AMD EPYC).", "The learned potential PET-OMat, screening and relaxations of candidate slabs, 4 runs (at most 112 atoms): from 24 s (1 face) to 4.5 min (13 faces) on 16 vCPUs (AMD EPYC), summing to 6.6 min.", "r²SCAN relaxation in a fixed cell, 5 runs (cell with vacuum, 4 steps): from 31 s (20 atoms, 64 k-points) to 1.8 min (30 atoms, 32 k-points) on 16 vCPUs, summing to 6.2 min.", "r²SCAN single point, 9 runs: from 10 s (10 atoms, 1,080 k-points) to 1.9 min (30 atoms, 60 k-points, cell with vacuum) on 16 vCPUs, summing to 6.7 min.", "Together these used 5.2 vCPU-hours.", "These runs were for 5 cuts of its faces together."]}}